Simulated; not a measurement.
{"formula": "KBaYSi2O7", "space_group": "P2_1/c", "property": "self-trapping of a carrier as a small polaron", "of": {"carrier": "electron"}, "method": {"name": "r²SCAN supercell at one k-point, searched from several distortions in PBEsol, with the carrier's self-interaction avoided by taking its energy from an orbital of the distorted, neutral cell and its forces from a run with a twentieth of it, and corrected for the cell's size", "program": "VASP 6.6.1, with our DFT code for the permittivities, and pydefect 0.10.1 for the correction", "known_error": "In 34 cases in oxides and halides, of which only three were free holes, it agreed with measurement on whether a carrier traps itself."}, "notes": ["The remaining notes are on the crystal's structure and ground state.", "The gap in r²SCAN is typically 20 to 30% too narrow, by our tests."], "caution": "Some of these results are doubtful; see the notes after them.", "structure": {"cell": {"a": 9.78, "b": 5.729, "c": 14.237, "beta": 117.01}, "sites": [["K", "4e", 0.0041, 0.2347, 0.1351], ["Ba", "4e", 0.4648, 0.2309, 0.328], ["Y", "4e", 0.2612, 0.2406, 0.5218], ["Si", "4e", 0.171, 0.7447, 0.1464], ["Si", "4e", 0.3265, 0.7287, 0.3786], ["O", "4e", 0.0088, 0.2404, 0.4361], ["O", "4e", 0.1777, 0.7029, 0.7638], ["O", "4e", 0.2577, 0.0013, 0.6513], ["O", "4e", 0.2639, 0.5395, 0.6271], ["O", "4e", 0.2998, 0.0347, 0.9083], ["O", "4e", 0.3239, 0.5807, 0.9612], ["O", "4e", 0.4798, 0.7431, 0.3613]], "relaxed_in": "r²SCAN", "starting_structure": "a measured one from the Crystallography Open Database"}, "values": {"trapping_energy_eV": null}, "ground_state": {"method": "r²SCAN", "program": "our DFT code", "energy_above_hull_meV_per_atom": 0, "magnetic_order": "none"}, "notes_on_the_results": {"notes": ["The supercell has 96 atoms, and its images lie 11.3 Å apart. In that cell, at one mean-value k-point, away from Γ, VASP relaxed four starting distortions with PBEsol, and then with r²SCAN the lowest that stayed localised. In r²SCAN, at that k-point, the undistorted cell's lowest empty orbital is 38% on K, 33% on O, 14% on Ba and 11% on Y, counting only what lies within spheres about the atoms, which would miss much of it if it is s-like. The electron's level is the energy of the lowest empty orbital of the distorted, neutral cell.", "The numbers below aren't settled, and the electron may not be trapped at all, since it is spread over many atoms, and bound only by the correction for the cell's size.", "The electron traps itself, and gains 0.16 eV over a free one at the conduction-band bottom. Its level lies 2.54 eV below that edge, and the distortion costs 2.38 eV of that. But little of this electron lies on any one atom. Beside defects, such electrons came out up to 1 eV deeper than in HSE06, so it may really be free.", "19% of its orbital is on one O, with 15% on one Ba, 14% on one Si, 23% in all on two more O and 12% on one Y nearby. The first O's bond to Si, of 1.62 Å, lengthens by 0.06 Å, its bond to Y, of 2.22 Å, lengthens by 0.03 Å, its bond to Ba, of 2.73 Å, lengthens by 0.01 Å, and its bond to K, of 3.14 Å, shortens by 0.21 Å. The O moves 0.58 Å relative to those neighbours.", "These energies already include pydefect's correction for the cell's small size, mostly for the ions' polarisation beyond it. It lowers the electron's energy by 0.43 eV and deepens its level by 0.85 eV, but those parts depend on the supercell, and only the totals belong to the crystal. The correction uses a high-frequency permittivity of 2.9 to 3.0 by axis, and a static permittivity of 9.0 to 11.9 by axis.", "Other starting structures left the electron on and around one Ba (one with 10 O neighbours), 0.25 eV higher in PBEsol. Starting from a distortion around K didn't leave the electron there in PBEsol.", "Hopping barrier: not settled, since at a hop's midpoint the carrier spreads too far for this cell to show whether it is still bound."]}, "run_times": {"this_property": ["Our DFT code, r²SCAN single point (48 atoms, 18 k-points): 10 s on 16 vCPUs (AMD EPYC).", "Our DFT code, r²SCAN DFPT Γ-point phonons, permittivity and Born charges with their ground state (48 atoms, 18 k-points, further k-points of its own for the field's response): 2.6 min on 16 vCPUs (AMD EPYC).", "pydefect, finite-size charge corrections, 6 runs: 3 to 5 s each on 4 vCPUs, summing to 22 s."]}}